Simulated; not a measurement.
{"formula": "PtSbAs", "space_group": "P2_13", "property": "relaxed structure and formation energy", "method": {"name": "r²SCAN", "program": "dft", "known_error": "On compounds other than oxides and halides in our tests, it missed measured formation enthalpies by 0.06 eV per atom and volumes by 1.6% on average. Its competing phases and elements may have used one too. Put on one zero, their energies agreed within 0.13 meV per atom in nine of ten, but about one magnetic run in fifty ended in another state."}, "notes": ["A learned potential took the relaxation's first steps, and DFT finished it. No distortion of lower symmetry was looked for, except any that an order of spins or orbitals brings, so the crystal may be unstable against one.", "The values with spin–orbit coupling rest on a further run, with no atom moved. All the others leave it out.", "The hull is built from a list of measured and predicted phases of these elements, in the same method. Most of those were relaxed by a learned potential and then loosely by DFT, which in a few left the potential's cell as it was.", "In our tests the cohesive energies of 22 transition metals missed by 0.4 eV per atom on average, and a compound carries its elements' errors in proportion.", "The formation energy is relative to fcc Pt, rhombohedral Sb and black As (not its usual form).", "Our list of phases has no other structure of this formula, so none was compared."], "caution": "Some of these results are doubtful; see the notes after them.", "values": {"formation_energy_eV_per_atom": -0.542, "energy_above_hull_meV_per_atom": 19, "cohesive_energy_eV_per_atom": 4.24, "band_gap_eV": 0.14, "gap_is_direct": false, "least_direct_gap_eV": 0.63, "density_g_per_cm3": 10.61, "volume_Å3_per_atom": 20.45, "magnetic_order": "none", "formation_energy_with_spin_orbit_eV_per_atom": -0.533, "band_gap_with_spin_orbit_eV": 0.14, "least_direct_gap_with_spin_orbit_eV": 0.63, "dimensions_of_bonding": 3, "is_polar": false, "nearest_neighbours_Å": {"Pt–As": 2.55, "Sb–As": 2.61}, "neighbours": {"Pt": "3 As at 2.55 Å and 3 Sb at 2.66 Å", "Sb": "1 As at 2.61 Å and 3 Pt at 2.66 Å [6 more As at 3.52 to 3.53 Å]", "As": "3 Pt at 2.55 Å and 1 Sb at 2.61 Å"}, "shortest_distances_of_other_pairs_Å": {"Sb–Sb": 3.83}, "lowest_mixture_of_other_formulas": [{"formula": "PtAs2", "space_group": "Pa-3", "share_of_atoms": 0.5, "formation_energy_eV_per_atom": -0.592, "structure_is_from": "the Materials Project"}, {"formula": "PtSb2", "space_group": "Pa-3", "share_of_atoms": 0.5, "formation_energy_eV_per_atom": -0.53, "structure_is_from": "the Materials Project"}], "energy_above_that_mixture_meV_per_atom": 19}, "structure": {"cell": {"a": 6.26}, "sites": [["Pt", "4a", 0.0088, 0.0088, 0.0088], ["Sb", "4a", 0.3801, 0.3801, 0.3801], ["As", "4a", 0.621, 0.621, 0.621]], "relaxed_in": "r²SCAN", "before_relaxation": {"source": "a guess, made by putting other elements into another crystal's structure, and relaxing or resizing it with learned potentials", "space_group": "P2_13", "cell": {"a": 6.278}, "sites": [["Pt", "4a", 0.0093, 0.0093, 0.0093], ["Sb", "4a", 0.38, 0.38, 0.38], ["As", "4a", 0.6201, 0.6201, 0.6201]]}}, "notes_on_the_results": {"notes": ["With a gap as narrow as this crystal's, r²SCAN can put the wrong valley lowest, as it does in Ge.", "Through its 3 As, Pt shares corners with 6 Pt (Pt–As–Pt 117°). That count leaves out Sb.", "The relaxed crystal is itself among the listed phases, one built by analogy with a form of PtBiSb.", "No moments survive from a start with parallel spins.", "The band gap is indirect, from a point near k = (0.36, 0, 0.34) to R. The least direct gap lies at a point near k = (0.21, 0, 0). Here k is in the reciprocal axes of the conventional cell.", "Without spin–orbit coupling, a narrow gap in r²SCAN of a compound of Sb, Te, Hg or Tl can be too wide as well as too narrow."]}, "run_times": {"relaxation_and_ground_state": ["The learned potential PET-MAD, first guess at the structure, which DFT may not use (12 atoms): 11 s on 4 vCPUs (AMD EPYC).", "r²SCAN single point, 4 runs (12 atoms): from 13 s (54 k-points) to 23 s (256 k-points) on 4 vCPUs, summing to 71 s.", "r²SCAN relaxation (12 atoms, 5×5×5 k-mesh, 5 steps): 22 s on 4 vCPUs (AMD EPYC).", "r²SCAN single point with band energies, 4 runs (12 atoms, 5×5×5 k-mesh): from 16 s (bands at 17 k-points) to 29 s (bands at 35 k-points) on 4 vCPUs, summing to 85 s.", "r²SCAN+SOC single point with band energies, 2 runs (12 atoms, 54 k-points, bands at 11 k-points): 18 to 22 s each on 16 vCPUs (AMD EPYC).", "Together these used 23 vCPU-minutes."]}}